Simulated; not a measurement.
{"formula": "CoSO4", "space_group": "Pnma", "property": "a calculation that gave no result", "of": {"calculation": "magnetocrystalline anisotropy", "settings": {"functional": "r2SCAN", "self-consistent": false}}, "method": {"name": "magnetocrystalline anisotropy, for the crystal as relaxed in r²SCAN+U (U = 2.3 eV on Co)", "program": "dft"}, "notes": ["The remaining notes are on the crystal's structure and ground state.", "In our tests on oxides, the gap in r²SCAN with a U missed measured ones by 0.5 eV on average, and was about as often too wide as too narrow.", "r²SCAN+U can choose the wrong magnetic order, or give one to a crystal that really has none."], "structure": {"cell": {"a": 8.636, "b": 6.693, "c": 4.746}, "sites": [["Co", "4a", 0, 0, 0], ["S", "4c", 0.1792, 0.25, 0.4783], ["O", "4c", 0.1259, 0.25, 0.776], ["O", "4c", 0.3534, 0.25, 0.462], ["O", "8d", 0.126, 0.0665, 0.3409]], "relaxed_in": "r²SCAN+U (U = 2.3 eV on Co)", "starting_structure": "a measured one from the Crystallography Open Database"}, "ground_state": {"method": "r²SCAN+U", "program": "dft", "energy_above_hull_meV_per_atom": 0, "magnetic_order": "antiferromagnetic"}, "notes_on_the_results": {"notes": ["The anisotropy is not settled, since the spins' response to spin–orbit coupling comes out unstable. An unstable response may be the method's fault, or the calculated collinear order may be no minimum."]}, "run_times": {"this_calculation": ["r²SCAN single point with force-theorem magnetic anisotropy, stopped by an error, 3 runs (24 atoms, 54 k-points, spin-polarised): 43 to 77 s each on 16 vCPUs (AMD EPYC), summing to 3.0 min."]}}